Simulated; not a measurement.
{"formula": "Ca2LaMoO6", "space_group": "P2_1/c", "property": "Bader charges", "method": {"name": "r²SCAN+U (U = 2.7 eV on Mo), with Bader's analysis of the density", "program": "our DFT code", "known_error": "In our tests on over 100 crystals, our DFT code's and VASP's mean charges of an element differed by 0.01 e in the median, and by about 0.3 e at most, in perchlorates, where our DFT code's match a calculation with all the electrons."}, "notes": ["Sites are numbered by element in the order of the structure's list, and are given only where an element's atoms differ by 0.05 e or more.", "A Bader charge is not an oxidation state: in a salt it's usually smaller, and in an alloy it also counts how the atoms share the space.", "Our own script averages the atoms' charges, and gives any maximum of the density on a bond between two like atoms of a non-metal or metalloid to those atoms.", "The remaining notes are on the crystal's structure and ground state.", "The gap in r²SCAN+U may be too narrow, but a U on Mo or W can also open a gap in a crystal that is really a metal.", "r²SCAN+U can choose the wrong magnetic order, or give one to a crystal that really has none.", "A U can give moments to a compound with one d electron that really has none, as it does the metal SrVO₃, and VO₂, whose ions really pair."], "caution": "The crystal's structure or ground state is in some doubt; see the notes after the results.", "values": {"mean_charges_e": {"Ca": 1.59, "La": 2.11, "Mo": 2.67, "O": -1.33}, "charges_of_unlike_sites_e": {"O1": -1.29, "O2": -1.35, "O3": -1.34}, "mean_basin_volumes_Å3": {"Ca": 12.1, "La": 18.4, "Mo": 9.4, "O": 14.3}}, "structure": {"cell": {"a": 5.608, "b": 5.982, "c": 9.962, "beta": 124.36}, "sites": [["Ca", "4e", 0.2282, 0.0523, 0.7378], ["La", "2a", 0, 0, 0], ["Mo", "2d", 0.5, 0, 0.5], ["O", "4e", 0.1694, 0.1598, 0.4568], ["O", "4e", 0.2492, 0.7198, 0.4148], ["O", "4e", 0.3999, 0.077, 0.2755]], "relaxed_in": "r²SCAN+U (U = 2.7 eV on Mo)", "starting_structure": "a calculated one from the Alexandria database"}, "ground_state": {"method": "r²SCAN+U", "program": "our DFT code", "energy_above_hull_meV_per_atom": 85, "magnetic_order": "ferromagnetic", "kind_of_order_is_decided_in_this_method": false}, "notes_on_the_results": {"notes": ["The remaining notes are on the crystal's structure and ground state.", "The magnetic order is undecided, since the lowest states are too close to rank with confidence.", "The gap depends on the order: in r²SCAN+U and on the same k-points, another state, with opposed spins and no net moment, has a gap that is 0.37 eV wider."]}, "run_times": {"this_property": ["Our DFT code, r²SCAN+U single point with Bader charges (20 atoms, 160 k-points, spin-polarised): 52 s on 16 vCPUs (Intel Xeon)."]}}